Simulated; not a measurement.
{"formula": "Sr4Zn3Al", "space_group": "Pmm2", "property": "plasma frequency and Fermi velocity", "method": {"name": "r²SCAN", "program": "The DFT code and BoltzTraP2 26.3.1", "known_error": "In our tests on 28 metals, its plasma frequencies missed the measured ones by 13% in the median and were mostly too high, most of all in the magnets Fe and FeSn, at 1.7 and 2.6 times the measured."}, "notes": ["BoltzTraP2 interpolated the bands from 2520 irreducible k-points. The sums over the Fermi surface are at 300 K, without spin–orbit coupling. The plasma frequency is Drude's, unscreened. All electrons are taken to have one mean free path λ, which isn't calculated. Correlations that make electrons heavier are left out.", "These are the figures of the magnetic order that is given, and can change much with that order."], "caution": "The crystal's structure or ground state is in some doubt; see the notes after the results.", "values": {"plasma_frequency_eV": 3.34, "rms_fermi_velocity_1e5_m_per_s": 4.29, "resistivity_times_mean_free_path_1e-16_ohm_m2": 20.5, "lowest_plasma_frequency_eV": 1.77, "highest_plasma_frequency_eV": 4.34, "resistivity_times_mean_free_path_along_best_axis_1e-16_ohm_m2": 12.9, "resistivity_times_mean_free_path_along_worst_axis_1e-16_ohm_m2": 66.6, "spin_polarisation_of_current_percent": 12}, "structure": {"cell": {"a": 4.597, "b": 4.982, "c": 11.131}, "sites": [["Sr", "1a", 0, 0, 0], ["Sr", "1b", 0, 0.5, 0.4968], ["Sr", "1c", 0.5, 0, 0.2919], ["Sr", "1d", 0.5, 0.5, 0.7867], ["Zn", "1a", 0, 0, 0.6906], ["Zn", "1b", 0, 0.5, 0.1927], ["Zn", "1c", 0.5, 0, 0.5946], ["Al", "1d", 0.5, 0.5, 0.0966]], "relaxed_in": "r²SCAN", "starting_structure": "a calculated one from the Alexandria database"}, "ground_state": {"method": "r²SCAN", "program": "dft", "energy_above_hull_meV_per_atom": 19, "magnetic_order": "ferromagnetic", "kind_of_order_is_decided_in_this_method": false}, "notes_on_the_results": {"notes": ["The plasma frequency is 4.34 eV along a, 3.39 along b and 1.77 along c, with a root mean square of 3.34.", "The resistivity times λ is 12.9 × 10⁻¹⁶ Ω m² along a, 18.7 along b and 66.6 along c, with a harmonic mean of 20.5.", "The mean plasma frequency is 2.50 eV for the majority spin and 2.22 eV for the minority spin, which add in squares. In these sums the two spins have 0.37 and 0.36 states per eV and atom, with root-mean-square velocities of 4.51 and 4.06 × 10⁵ m/s. With one relaxation time, the current's spin polarisation is 12%, in favour of the majority spin.", "The remaining notes are on the crystal's structure and ground state.", "DFT often gives a metal weak moments that the real one lacks, so this one's may not be real."]}, "run_times": {"this_property": ["r²SCAN single point with band energies, 10 runs (8 atoms, 336 k-points, spin-polarised): from 38 s (bands at 64 k-points) to 91 s (bands at 1,260 k-points) on 16 vCPUs (AMD EPYC), summing to 10 min.", "BoltzTraP2, band interpolation and Boltzmann transport, 5 runs (8 atoms, 16 bands): from 5 s (64 irreducible k-points) to 42 s (2,520 irreducible k-points) on 4 vCPUs (AMD EPYC), summing to 70 s.", "Together these used 2.8 vCPU-hours."]}}